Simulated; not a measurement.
{"formula": "La13Ag2", "space_group": "P-1", "property": "orbital make-up of the electronic states", "method": {"name": "r²SCAN, with Löwdin's projections of the states", "program": "our DFT code", "known_error": "In our tests on 61 crystals, our DFT code and VASP agreed within 0.05 eV on a centre and 1 point on a share nine times in ten, but another choice of orbitals often changes a share by 10 to 60% of itself, and typically moves a centre by 0.1 eV, or by 0.3 for an early metal's d and 0.7 for a metal's p."}, "notes": ["Our DFT code projects the states on free atoms' orbitals, made orthogonal by Löwdin's method, and our own script averages over energy, so counts and shares are approximate.", "A shell's centre is the mean energy of the middle 80% of its filled states, over all its element's atoms, and its marks are the means around their 10% and 90% points. Its count includes its share of the bonds, so a formally empty shell has one too.", "Energies are from the Fermi level, and states are counted down to −12 eV, or −17 for La 5d. A shell may have gaps between its marks, so its centre is a mean and needn't be a level. Weight in a distant band can pull a mark far out, and the centre too.", "Densities of states are of both spins, and are converged to about 5%, except beside narrow peaks and in dips. Those at the Fermi level are averaged over about 0.1 eV, so beside a steep edge they take in its tail.", "The rest of the states lies in shells that aren't named, such as most elements' outer s, or in no orbital, as between the atoms. Most metals' empty p shells aren't projected on, so their neighbours' counts and shares take in part of that weight.", "The d shell of La is wide enough to take in part of the neighbours' states, so its weight in the filled states and at the Fermi level can be too high.", "The f shell of La is empty in the free atom, so its count is mixed in from other states, and its weight in the filled states and at the Fermi level depends much on the projection."], "caution": "The crystal's structure or ground state is in some doubt; see the notes after the results.", "structure": {"cell": {"a": 6.721, "b": 8.833, "c": 9.796, "alpha": 68.67, "beta": 77.95, "gamma": 81.44}, "sites": [["La", "1a", 0, 0, 0], ["La", "2i", 0.0506, 0.4244, 0.6985], ["La", "2i", 0.2122, 0.1775, 0.2348], ["La", "2i", 0.2509, 0.5989, 0.9481], ["La", "2i", 0.2749, 0.9858, 0.6432], ["La", "2i", 0.4716, 0.3638, 0.4212], ["La", "2i", 0.4756, 0.7889, 0.1579], ["Ag", "2i", 0.1229, 0.7861, 0.4485]], "relaxed_in": "r²SCAN", "starting_structure": "a calculated one from the Alexandria database"}, "values": {"filled_shells": {"La 5d": {"electrons_per_atom": 2.3, "centre_eV": -0.95, "lower_mark_eV": -2.1, "upper_mark_eV": -0.2}, "La 4f": {"electrons_per_atom": 0.1, "centre_eV": -0.65, "lower_mark_eV": -2.2, "upper_mark_eV": -0.1}, "Ag 4d": {"electrons_per_atom": 9.7, "centre_eV": -5.01, "lower_mark_eV": -5.1, "upper_mark_eV": -4.9}}, "states_at_the_fermi_level_per_eV_per_atom": 1.2, "mean_states_per_eV_per_atom_in_ranges_from_the_fermi_level": {"−1.5 to 0 eV": 1.35, "−0.3 to 0 eV": 1.19, "0 to 0.3 eV": 1.21, "0 to 1.5 eV": 1.68}, "shares_at_the_fermi_level_percent": {"La 5d": 78, "La 4f": 9, "Ag 4d": 1, "the rest": 12}, "states_at_the_fermi_level_per_eV_per_atom_of_its_element": {"La 5d": 1.09, "La 4f": 0.12, "Ag 4d": 0.072}}, "ground_state": {"method": "r²SCAN", "program": "our DFT code", "energy_above_hull_meV_per_atom": 13, "magnetic_order": "antiferromagnetic"}, "notes_on_the_results": {"notes": ["Within 1.5 eV of the Fermi level the density of states, per eV and atom and averaged over about 0.1 eV, is highest (2.78) at the upper end of that range. Within 1.5 eV of the Fermi level it is lowest (1.18) at −0.10 eV.", "The remaining notes are on the crystal's structure and ground state.", "Only some starts reach its moments, and DFT often gives such a metal moments that the real one lacks, so this one's may not be real."]}, "run_times": {"this_property": ["Our DFT code, r²SCAN single point with density of states (15 atoms, 120 k-points, 640-point k-mesh for the density of states, spin-polarised): 35 min on 32 vCPUs (Intel Xeon)."]}}